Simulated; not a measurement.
{"formula": "CeFe4B4", "space_group": "P4_2/n", "property": "magnetic ground state among collinear orders", "method": {"name": "r²SCAN", "program": "dft", "known_error": "On compounds of Ce, Yb and the actinides in our tests, it told rightly whether a magnet has a net moment or is an antiferromagnet in 29 of 41, and gave moments to 30 of 43 that have no magnetic order."}, "notes": ["The moments are spins alone, and a site's is that within a sphere whose radius is about 0.4 of its atom's shortest bond.", "r²SCAN leaves the 4f electron of trivalent Ce at the Fermi level, which can make an insulator a metal. A partly filled 4f shell has several states in r²SCAN, and a calculation can end in one that is up to 0.1 eV per atom above the lowest. r²SCAN puts the magnetic metals Cr, Fe and Co too low in energy beside many of their compounds, so one that has been made can seem unstable, most of all where that element is among its competing phases.", "Plain r²SCAN's moments in the antiferromagnetic metals that we tested were about right where the measured ones are large, but 1 to 2 μB too high where those are about 2 μB or less. Plain r²SCAN also gives moments, small or large, to many metals that have no magnetic order.", "The moment on Ce is the spin alone, without the orbital moment, which opposes the spin and is usually larger."], "caution": "Some of these results are doubtful; see the notes after them.", "values": {"magnetic_order": "antiferromagnetic", "kind_of_order_is_decided_in_this_method": true, "net_moment_μB_per_formula_unit": 0.0, "site_moments_μB": {"Ce": [0.59, -0.59], "Fe": [1.5, -1.5]}, "list_of_orders": [{"order": "the ground state's order (spins opposed in all of the Fe–Fe pairs at 2.48 Å, half at 2.60 Å, none at 2.73 Å, all at 3.93 Å and all of the Ce–Fe pairs at 2.89 Å)", "energy_meV_per_magnetic_atom": -73}, {"order": "spins opposed in all of the Fe–Fe pairs at 2.48 Å, half at 2.60 Å, none at 2.73 Å and none at 3.93 Å (no moment on Ce)", "energy_meV_per_magnetic_atom": -56}, {"order": "spins opposed in none of the Fe–Fe pairs at 2.48 Å, none at 2.60 Å, all at 2.73 Å and all at 3.93 Å (no moment on Ce)", "energy_meV_per_magnetic_atom": -43}, {"order": "Ce opposed to Fe (spins opposed in none of the Fe–Fe pairs at 2.48 Å, none at 2.60 Å, none at 2.73 Å, none at 3.93 Å and all of the Ce–Fe pairs at 2.89 Å) (0.9 μB on Fe)", "energy_meV_per_magnetic_atom": 0}]}, "structure": {"origin_choice": 2, "cell": {"a": 7.041, "c": 3.839}, "sites": [["Ce", "2a", 0.25, 0.25, 0.25], ["Fe", "8g", 0.1176, 0.6334, 0.1423], ["B", "8g", 0.0492, 0.916, 0.1429]], "relaxed_in": "r²SCAN", "starting_structure": "a calculated one from the Materials Project"}, "ground_state": {"method": "r²SCAN", "program": "dft", "energy_above_hull_meV_per_atom": 58}, "notes_on_the_results": {"notes": ["By their coarse meshes of k-points, the list's energies can be several meV off.", "Fe spins are opposed in all of the Fe–Fe pairs at 2.48 Å and in half at 2.60 Å. Ce spins are opposed in all of the Ce–Ce pairs at 3.84 Å and in half at 5.34 Å.", "This is the lowest state found from 45 collinear starts. The list's distances and energies, per Ce or Fe atom, are from rougher runs with fewer k-points, on one structure close to the final one. With the two compared states relaxed and with the full k-points, this state lies 30 meV per Ce or Fe atom below the state without moments. The list leaves out further states, from −36 up."]}}